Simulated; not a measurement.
{"formula": "Eu2UF8", "space_group": "I4/mmm", "property": "plasma frequency and Fermi velocity", "method": {"name": "r²SCAN+U (U = 1 eV on uranium)", "program": "The DFT code and BoltzTraP2 26.3.1", "known_error": "In our tests on 28 metals, its plasma frequencies missed the measured ones by 13% in the median and were mostly too high, most of all in the magnets Fe and FeSn, at 1.7 and 2.6 times the measured."}, "notes": ["BoltzTraP2 interpolated the bands from 278 irreducible k-points. The sums over the Fermi surface are at 300 K, without spin–orbit coupling. The plasma frequency is Drude's, unscreened. All electrons are taken to have one mean free path λ, which isn't calculated. Correlations that make electrons heavier are left out.", "In reality an actinide's 5f bands are much changed by spin–orbit coupling and by correlation, which are left out, so these figures are only a rough guide wherever those bands reach the Fermi level.", "These figures depend on the U, and this method can leave a real Mott insulator metallic.", "These are the figures of the magnetic order that is given, and can change much with that order.", "The remaining notes are on the crystal's structure and ground state.", "r²SCAN puts Eu's filled 4f levels too high, which narrows the gap of a compound of divalent Eu or closes it, and its volume can be 5% too small.", "The ground state's moments on uranium are the spins alone, without the orbital moments that spin–orbit coupling brings. The real moments on uranium, and their order, may be quite different, or they may vanish.", "r²SCAN+U can choose the wrong magnetic order, or give one to a crystal that really has none."], "caution": "Some of these results are doubtful; see the notes after them.", "values": {"plasma_frequency_eV": 0.23, "rms_fermi_velocity_1e5_m_per_s": 0.13, "resistivity_times_mean_free_path_1e-16_ohm_m2": 133, "lowest_plasma_frequency_eV": 0.13, "highest_plasma_frequency_eV": 0.27, "resistivity_times_mean_free_path_along_best_axis_1e-16_ohm_m2": 103, "resistivity_times_mean_free_path_along_worst_axis_1e-16_ohm_m2": 321, "spin_polarisation_of_current_percent": 100}, "structure": {"cell": {"a": 5.761, "c": 11.27}, "sites": [["Eu", "4d", 0, 0.5, 0.25], ["U", "2a", 0, 0, 0], ["F", "16m", 0.2306, 0.2306, 0.1295]], "relaxed_in": "r²SCAN+U (U = 1 eV on uranium)", "starting_structure": "a calculated one, made by putting other elements into a structure from the Materials Project or the Crystallography Open Database and relaxing it with the learned potential PET-OMat"}, "ground_state": {"method": "r²SCAN+U", "program": "dft", "energy_above_hull_meV_per_atom": 71, "magnetic_order": "ferromagnetic", "kind_of_order_is_decided_in_this_method": false}, "notes_on_the_results": {"notes": ["The plasma frequency is 0.27 eV in the ab plane and 0.13 along c, with a root mean square of 0.23.", "The resistivity times λ is 103 × 10⁻¹⁶ Ω m² in the ab plane and 321 along c, with a harmonic mean of 133.", "The mean plasma frequency is 0.23 eV for the majority spin and 0.00 eV for the minority spin, which add in squares. In these sums the two spins have 2.06 and 0.00 states per eV and atom. With one relaxation time, the current's spin polarisation is 100%, in favour of the majority spin.", "A plasma frequency under 0.2 eV may be mostly the k-mesh's noise.", "The remaining notes are on the crystal's structure and ground state.", "The magnetic order is undecided, since the lowest states are too close to rank with confidence.", "The ground state's Fermi level lies less than 0.1 eV below a gap of about 1.9 eV, with 1 hole between them for every 11 atoms.", "The crystal comes out as a metal with its U, which suits insulators: a U favours moments, and an order of charges or orbitals that would open a gap can be missed."]}, "run_times": {"this_property": ["r²SCAN+U single point with band energies, 5 runs (11 atoms, 432 k-points, spin-polarised): from 37 s (bands at 46 k-points) to 81 s (bands at 320 k-points) on 16 vCPUs, summing to 5.1 min.", "BoltzTraP2, band interpolation and Boltzmann transport, 3 runs (11 atoms, 9 bands): from 5 s (46 irreducible k-points) to 7 s (278 irreducible k-points) on 4 vCPUs (AMD EPYC), summing to 17 s.", "Together these used 82 vCPU-minutes."]}}